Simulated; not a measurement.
{"formula": "SbAs3Se6", "space_group": "P2_1/m", "property": "dielectric response", "method": {"name": "r²SCAN perturbation theory for the field, and r²SCAN+rVV10 finite displacements for the vibrations, at 0 K", "program": "dft", "known_error": "In our tests against measurements, in r²SCAN, electronic permittivities of main-group and closed-shell compounds were typically 4% too high (65 crystals), and static ones over 40 were from 6 to 130% too high, the largest worst (8, mostly measured at room temperature)."}, "notes": ["In our tests on crystals that have gaps under 1.5 eV and no Pb or Bi, the electronic permittivity was up to 40% off.", "The indices and the reflectance, at normal incidence, hold well below the gap and above the vibrations, and the polarisability is by Clausius and Mossotti's relation. A single permittivity is a mean over directions, and the single index and the reflectance follow from the mean electronic permittivity. The principal indices are listed lowest first, and the birefringence is their spread.", "Tensors have x along a and y in the plane of a and b, and a Born tensor is that of the atom at its site's listed position, with a row for each direction of the field. An element's sites are numbered in the structure's order.", "The listed frequencies are harmonic, at Γ and transverse, with each degenerate set given once. Stability away from Γ wasn't calculated.", "The values leave out spin–orbit coupling.", "The remaining notes are on the crystal's structure and ground state.", "Without spin–orbit coupling, a narrow gap in r²SCAN+rVV10 of a compound of Sb, Te, Hg or Tl can be too wide as well as too narrow."], "caution": "Some of these results are doubtful; see the notes after them.", "structure": {"cell": {"a": 11.642, "b": 3.809, "c": 12.126, "beta": 107.32}, "sites": [["Sb", "2e", 0.1679, 0.25, 0.4781], ["As", "2e", 0.3645, 0.25, 0.947], ["As", "2e", 0.5882, 0.25, 0.6299], ["As", "2e", 0.9143, 0.25, 0.1488], ["Se", "2e", 0.14, 0.25, 0.9928], ["Se", "2e", 0.2532, 0.25, 0.2959], ["Se", "2e", 0.5602, 0.25, 0.8944], ["Se", "2e", 0.6041, 0.25, 0.437], ["Se", "2e", 0.7385, 0.25, 0.2149], ["Se", "2e", 0.984, 0.25, 0.6312]], "relaxed_in": "r²SCAN+rVV10", "starting_structure": "a calculated one from the Alexandria database"}, "values": {"static_permittivity": 70.3, "electronic_permittivity": 15.6, "ionic_permittivity": 54.7, "refractive_index": 3.95, "principal_refractive_indices": [3.112, 4.152, 4.451], "birefringence": 1.339, "reflectance_below_the_gap": 0.355, "electronic_polarisability_Å3_per_formula_unit": 50.8, "static_permittivity_tensor": [[80.5, 0, 10.6], [0, 113, 0], [10.6, 0, 17.6]], "electronic_permittivity_tensor": [[16.3, 0, 2.5], [0, 19.8, 0], [2.5, 0, 10.6]], "born_charges_e": [{"site": "Sb", "mean": 5.05, "tensor": [[7.77, 0, -0.75], [0, 5.45, 0], [0.47, 0, 1.92]]}, {"site": "As1", "mean": 4.64, "tensor": [[5.05, 0, 1.05], [0, 6.98, 0], [1.54, 0, 1.9]]}, {"site": "As2", "mean": 4.29, "tensor": [[3.84, 0, 0.81], [0, 7.02, 0], [0.61, 0, 2.01]]}, {"site": "As3", "mean": 2.76, "tensor": [[2.64, 0, 0.93], [0, 3.95, 0], [0.92, 0, 1.68]]}, {"site": "Se1", "mean": -1.89, "tensor": [[-2.5, 0, 0.2], [0, -2.76, 0], [-0.3, 0, -0.42]]}, {"site": "Se2", "mean": -2.81, "tensor": [[-3.2, 0, 0.8], [0, -4.53, 0], [-0.19, 0, -0.7]]}, {"site": "Se3", "mean": -2.81, "tensor": [[-3.03, 0, -0.19], [0, -3.67, 0], [-0.4, 0, -1.71]]}, {"site": "Se4", "mean": -3.19, "tensor": [[-4.28, 0, -1.0], [0, -3.85, 0], [-1.16, 0, -1.43]]}, {"site": "Se5", "mean": -2.61, "tensor": [[-2.42, 0, -0.78], [0, -3.82, 0], [-0.98, 0, -1.6]]}, {"site": "Se6", "mean": -3.43, "tensor": [[-3.87, 0, -1.07], [0, -4.77, 0], [-0.49, 0, -1.66]]}], "infrared_active_frequencies_cm-1": [22, 24, 36, 46, 57, 59, 68, 72, 76, 78, 99, 105, 124, 129, 137, 143, 144, 150, 161, 164, 184, 209, 210, 219, 239, 248, 264], "permittivity_that_each_adds": [1.07, 1.45, 1.57, 11.2, 5.54, 0.59, 1.18, 5.15, 17.1, 3.41, 0.12, 0.21, 0.11, 1.36, 0.84, 0.66, 1.28, 0.28, 0.7, 0.06, 0.54, 0.03, 0.11, 0.01, 0.02, 0.12, 0.03], "other_optical_frequencies_cm-1": [37, 42, 46, 56, 60, 63, 64, 67, 78, 91, 94, 98, 107, 109, 112, 121, 130, 137, 144, 146, 154, 166, 175, 186, 196, 206, 219, 240, 249, 250], "highest_polar_longitudinal_frequency_cm-1": 266}, "ground_state": {"method": "r²SCAN+rVV10", "program": "dft", "energy_above_hull_meV_per_atom": 27, "magnetic_order": "none"}, "notes_on_the_results": {"notes": ["The least direct gap is only 0.78 eV in r²SCAN+rVV10, whose gaps are usually too narrow, so the electronic permittivity and the figures that grow with it may be too large. In our tests r²SCAN's ε∞ was 7% above measurement in GaAs, but 29% in Cu₂O, whose band edge has d states.", "Of the 54.7 that the ions add to the mean permittivity, 17.1 comes from the vibration at 76 cm⁻¹ (kinetic energy 71% Se and 25% As), 11.2 from that at 46 cm⁻¹ (48% Se, 29% Sb and 23% As) and 5.54 from that at 57 cm⁻¹ (53% As, 27% Sb and 20% Se). The lowest vibration that adds 0.1 or more is at 22 cm⁻¹ (60% Se, 26% As and 14% Sb), and adds 1.07. The polar vibrations' mean frequency, weighted by what each adds and taken over inverse squares, is 55 cm⁻¹.", "The lowest optical vibration's kinetic energy is 60% Se, 26% As and 14% Sb, and the highest one's 52% As and 44% Se.", "The structure's symmetry forbids piezoelectricity."]}, "run_times": {"this_property": ["r²SCAN+rVV10 finite-difference Γ-point phonons with their ground state (20 atoms, 72 k-points): 23 s on one H100 GPU.", "r²SCAN+rVV10 finite-difference Γ-point phonons with their ground state (20 atoms, 320 k-points): 29 min on 16 vCPUs (AMD EPYC).", "r²SCAN DFPT permittivity and Born charges with their ground state (20 atoms, 72 k-points, further k-points of its own for the field's response): 14 s on one H100 GPU.", "Together these used 7.9 vCPU-hours and 37 s of an H100."]}}